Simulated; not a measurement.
{"formula": "C6S4I4", "space_group": "P-1", "property": "spin–orbit splittings at the band edges", "method": {"name": "r²SCAN with spin–orbit coupling", "program": "dft", "known_error": "In our tests on 11 semiconductors with no atom heavier than tellurium, r²SCAN's split-off energies were typically 5% under the measured ones (in Carrier and Wei, arXiv:cond-mat/0403409), while its gaps are usually too narrow, and its spin splittings have had only one test against measurement (Sakano et al., arXiv:1205.3005)."}, "notes": ["The bands, and so the gap, were made self-consistent with spin–orbit coupling, with no atom moved.", "The crystal has an inversion, which with time reversal keeps every level twofold, so no band's spins are split.", "Coordinates of k are in the reciprocal axes of the conventional cell."], "caution": "The crystal's structure or ground state is in some doubt; see the notes after the results.", "values": {"r²SCAN_gap_without_the_coupling_eV": 1.15, "r²SCAN_gap_with_the_coupling_eV": 1.16, "valence_top_at": "Γ", "conduction_bottom_at": "near k = (−0.46, 0.33, 0.17)", "valence_spin_splitting_meV": 0, "valence_spin_splitting_coefficient_α_eV_Å": 0, "conduction_spin_splitting_meV": 0, "conduction_spin_splitting_coefficient_α_eV_Å": 0}, "structure": {"cell": {"a": 4.126, "b": 11.56, "c": 14.242, "alpha": 95.36, "beta": 92.31, "gamma": 96.37}, "sites": [["C", "2i", 0.01, 0.0413, 0.4693], ["C", "2i", 0.046, 0.7715, 0.6148], ["C", "2i", 0.0774, 0.1541, 0.3216], ["C", "2i", 0.0993, 0.5398, 0.0288], ["C", "2i", 0.4332, 0.6557, 0.1724], ["C", "2i", 0.455, 0.7274, 0.1035], ["S", "2i", 0.1163, 0.8195, 0.504], ["S", "2i", 0.161, 0.0192, 0.3562], ["S", "2i", 0.2156, 0.5177, 0.1456], ["S", "2i", 0.2619, 0.6756, 0.9943], ["I", "2i", 0.1653, 0.6049, 0.6325], ["I", "2i", 0.1788, 0.1845, 0.1841], ["I", "2i", 0.3027, 0.1043, 0.8872], ["I", "2i", 0.3566, 0.3041, 0.6912]], "relaxed_in": "r²SCAN+rVV10", "starting_structure": "a measured one from the Crystallography Open Database"}, "ground_state": {"method": "r²SCAN+rVV10", "program": "dft", "energy_above_hull_meV_per_atom": 459, "magnetic_order": "none"}, "notes_on_the_results": {"notes": ["Without the coupling, neither edge is a threefold level that lies clear of the other bands, so no split-off energy is given.", "The remaining notes are on the crystal's structure and ground state.", "In our tests on crystals of molecules, so narrow a gap in r²SCAN+rVV10 was typically 25 to 40% narrower than HSE06's, which may itself be too narrow."]}, "run_times": {"this_property": ["r²SCAN single point, 2 runs (28 atoms): 14 s (16 k-points) and 15 s (64 k-points) on 16 vCPUs.", "r²SCAN single point with band energies, 3 runs (28 atoms, 16 k-points): from 5 s (bands at 15 k-points) to 23 s (bands at 70 k-points) on 16 vCPUs, summing to 42 s.", "r²SCAN+SOC single point with band energies (28 atoms, 16 k-points, with a search for the band edges over many further k-points): 23 s on 16 vCPUs (AMD EPYC).", "Together these used 25 vCPU-minutes."]}}